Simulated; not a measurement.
{"material": "ScCo2Si2", "structure_type": "ThCr2Si2 type", "space_group": "I4/mmm (139)", "method": "Plane-wave PAW DFT, on a perfect, fully ordered crystal. r²SCAN, PBEsol and RPBE each relaxed it at 0 K within its space group, and searched its primitive cell for a lower electronic or magnetic state. Each keeps its own lattice. The main method is r²SCAN, whose lattice and moments any further method takes, with no such search. Spin–orbit coupling is left out unless it's named. Each film or square line is a flawless single crystal at 295 K, with the bulk's bands, and with walls that are assumed to scatter every electron diffusely. Grain boundaries, liners, surface states and confinement are left out, so the narrowest widths only show that model's limit. It's solved in the relaxation-time approximation, in which each state takes the transport time of the nearest patch of the Fermi surface in the bulk's full Boltzmann solution for scattering by phonons. A mean is over 192 evenly spread orientations, as for long grains in series.", "lab_check": "This model passed its lab check on elemental metals' films. With diffuse faces the main method differed from 16 measured rises in resistivity of thin single-crystal films, of 6 elemental metals and nearly all from one laboratory, by 39% on average (12 too low), where our limit for passing is 50%, and gave about half of the one magnet's. It differed from 12 less certain values by a factor of 1.5 on average. An earlier study of this model missed a stricter limit on more films. Lines are unchecked. No compound has a firm check.", "conventional_cell_by_method": {"r²SCAN": {"a_A": 3.7463, "c_A": 9.5402}, "PBEsol": {"a_A": 3.7281, "c_A": 9.5288}, "RPBE": {"a_A": 3.8, "c_A": 9.6755}}, "primitive_cell_in_r²SCAN": {"vectors_A": [[-1.8732, 1.8732, 4.7701], [1.8732, -1.8732, 4.7701], [1.8732, 1.8732, -4.7701]], "fractional_sites": [["Sc", 0.0, 0.0, 0.0], ["Co", 0.75, 0.25, 0.5], ["Co", 0.25, 0.75, 0.5], ["Si", 0.6247, 0.6247, 0.0], ["Si", 0.3753, 0.3753, 0.0]]}, "largest_difference_from_a_fuller_solution_on_the_Cartesian_axes_at_5_to_20_nm_percent": {"r²SCAN": 1.1, "PBEsol": 1.3, "RPBE": 1.3}, "widths_nm": [2, 3, 4, 5, 7, 10, 15, 20, 30, 50], "mean_resistivity_uohm_cm": {"r²SCAN": {"bulk": 15.4, "film": [49.7, 39.5, 34.1, 30.6, 26.5, 23.2, 20.6, 19.2, 17.9, 16.8], "line": [92.0, 67.1, 54.4, 46.7, 37.8, 31.0, 25.6, 22.9, 20.3, 18.2]}, "PBEsol": {"bulk": 18.4, "film": [52.8, 42.6, 37.0, 33.5, 29.4, 26.1, 23.4, 22.1, 20.8, 19.8], "line": [93.2, 68.9, 56.5, 49.0, 40.2, 33.6, 28.3, 25.7, 23.1, 21.1]}, "RPBE": {"bulk": 19.6, "film": [55.6, 44.9, 39.1, 35.4, 31.1, 27.6, 24.9, 23.5, 22.1, 21.1], "line": [97.6, 72.3, 59.3, 51.5, 42.4, 35.4, 30.0, 27.2, 24.6, 22.5]}}, "least_and_most_of_the_orientations_tried_in_r²SCAN_uohm_cm": {"film": {"5 nm": [16.1, 40.0], "10 nm": [12.8, 29.9], "20 nm": [10.9, 24.2]}, "line": {"5 nm": [25.0, 58.3], "10 nm": [16.8, 38.6], "20 nm": [12.8, 28.4]}}, "by_top_face_in_r²SCAN_uohm_cm": {"(001), with the current along [100]": {"film": {"5 nm": 40.0, "10 nm": 29.9, "20 nm": 24.2}, "line": {"5 nm": 57.9, "10 nm": 38.6, "20 nm": 28.4}}, "(001), with the current at right angles to [100]": {"film": {"5 nm": 40.0, "10 nm": 29.9, "20 nm": 24.2}, "line": {"5 nm": 57.9, "10 nm": 38.5, "20 nm": 28.3}}, "(100), with the current along [010]": {"film": {"5 nm": 35.7, "10 nm": 27.5, "20 nm": 22.9}, "line": {"5 nm": 57.9, "10 nm": 38.6, "20 nm": 28.4}}, "(100), with the current at right angles to [010]": {"film": {"5 nm": 17.3, "10 nm": 13.2, "20 nm": 11.0}, "line": {"5 nm": 25.2, "10 nm": 17.0, "20 nm": 12.9}}, "(110), with the current along [1-10]": {"film": {"5 nm": 31.6, "10 nm": 25.3, "20 nm": 21.9}, "line": {"5 nm": 56.8, "10 nm": 37.5, "20 nm": 27.7}}, "(110), with the current at right angles to [1-10]": {"film": {"5 nm": 16.1, "10 nm": 12.8, "20 nm": 10.9}, "line": {"5 nm": 25.0, "10 nm": 16.8, "20 nm": 12.8}}, "(101), with the current along [010]": {"film": {"5 nm": 36.5, "10 nm": 27.8, "20 nm": 23.1}, "line": {"5 nm": 58.0, "10 nm": 38.6, "20 nm": 28.4}}, "(101), with the current at right angles to [010]": {"film": {"5 nm": 19.5, "10 nm": 15.0, "20 nm": 12.6}, "line": {"5 nm": 29.5, "10 nm": 19.7, "20 nm": 14.8}}, "(111), with the current along [1-10]": {"film": {"5 nm": 33.8, "10 nm": 26.2, "20 nm": 22.3}, "line": {"5 nm": 57.0, "10 nm": 37.7, "20 nm": 27.8}}, "(111), with the current at right angles to [1-10]": {"film": {"5 nm": 18.5, "10 nm": 14.2, "20 nm": 11.9}, "line": {"5 nm": 26.8, "10 nm": 18.2, "20 nm": 13.8}}}, "mean_resistivity_of_a_10_nm_line": {"range_across_methods_as_percent_of_their_mean": 13.0, "over_copper's_in_the_same_functional": {"r²SCAN": 3.81, "PBEsol": 4.18, "RPBE": 4.08}}, "mean_resistivity_of_a_5_nm_line": {"range_across_methods_as_percent_of_their_mean": 9.8, "over_copper's_in_the_same_functional": {"r²SCAN": 3.22, "PBEsol": 3.41, "RPBE": 3.34}}, "run_times": ["r²SCAN relaxation of the crystal, with a search for lower electronic states, in the DFT code (5 atoms): 247 s on 32 vCPUs (AMD EPYC).", "PBEsol relaxation of the crystal, with a search for lower electronic states, in the DFT code (5 atoms): 120 s on 32 vCPUs (AMD EPYC).", "RPBE relaxation of the crystal, with a search for lower electronic states, in the DFT code (5 atoms): 186 s on 32 vCPUs (AMD EPYC).", "r²SCAN phonons and phonon-limited resistivity, in the DFT code (5 atoms): 1,074 s on 32 vCPUs (AMD EPYC).", "PBEsol phonons and phonon-limited resistivity, in the DFT code (5 atoms): 633 s on 32 vCPUs (AMD EPYC).", "RPBE phonons and phonon-limited resistivity, in the DFT code (5 atoms): 627 s on 32 vCPUs (AMD EPYC)."]}